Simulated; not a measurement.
{"formula": "BN", "space_group": "P6_3/mmc", "property": "relaxed structure and formation energy", "method": {"name": "r²SCAN+rVV10", "program": "dft", "known_error": "On layered crystals in our tests, it missed measured formation enthalpies by 0.08 eV per atom and volumes by 1.9% on average. Its competing phases and elements may have used one too. Put on one zero, their energies agreed within 0.13 meV per atom in nine of ten, but about one magnetic run in fifty ended in another state."}, "notes": ["A learned potential took the relaxation's first steps, and DFT finished it. No distortion of lower symmetry was looked for, except any that an order of spins or orbitals brings, so the crystal may be unstable against one.", "The hull is built from a list of measured and predicted phases of these elements, in the same method. Most of those were relaxed by a learned potential and then loosely by DFT, which in a few left the potential's cell as it was.", "The formation energy is relative to α-rhombohedral B and N₂ molecules.", "The gap in r²SCAN+rVV10 is typically 20 to 30% too narrow, by our tests."], "structure": {"cell": {"a": 2.501, "c": 6.526}, "sites": [["B", "2c", "1/3", "2/3", 0.25], ["N", "2d", "1/3", "2/3", 0.75]], "relaxed_in": "r²SCAN+rVV10", "before_relaxation": {"source": "a measured one from the Crystallography Open Database", "space_group": "P6_3/mmc", "cell": {"a": 2.504, "c": 6.661}, "sites": [["B", "2c", "1/3", "2/3", 0.25], ["N", "2d", "1/3", "2/3", 0.75]]}}, "values": {"formation_energy_eV_per_atom": -1.409, "energy_above_hull_meV_per_atom": 0, "cohesive_energy_eV_per_atom": 6.96, "band_gap_eV": 4.72, "gap_is_direct": false, "least_direct_gap_eV": 5.18, "density_g_per_cm3": 2.33, "volume_Å3_per_atom": 8.83, "magnetic_order": "none", "dimensions_of_bonding": 2, "is_polar": false, "nearest_neighbours_Å": {"B–N": 1.44}, "neighbours": {"B": "3 N at 1.44 Å", "N": "3 B at 1.44 Å"}, "lowest_mixture_of_other_formulas": [{"formula": "B13N2", "space_group": "R-3m", "share_of_atoms": 0.577, "formation_energy_eV_per_atom": -0.243, "structure_is_from": "the Materials Project"}, {"formula": "N2", "space_group": "P4_2/mnm", "share_of_atoms": 0.423, "formation_energy_eV_per_atom": -0.047, "structure_is_from": "the Materials Project"}], "energy_above_that_mixture_meV_per_atom": -1249}, "measured": ["Measured at an unlisted temperature: a = 2.504 Å and c = 6.661 Å (Wyckoff, Crystal Structures, volume 1, 1963; COD 9008997). The relaxed volume is 2.3% smaller.", "The measured enthalpy of formation is −1.299 eV per atom, at 298.15 K, by fluorine combustion calorimetry, taken here to be of the form with space group P6_3/mmc (quoted by Leonidov and O'Hare, Pure and Applied Chemistry, 1992).", "The measured optical gap is 5.96 eV, for the lowest indirect exciton, at an unstated temperature, taken here to be of the form with space group P6_3/mmc (quoted by Rousseau et al., Physical Review B, 2022).", "The measured slope of the gap with pressure is −36 meV/GPa, for the indirect gap, from the optical absorption edge (quoted by Koronski et al., arXiv:1905.07985, 2019).", "The measured bulk modulus is 27.4 GPa, at room temperature, by X-ray diffraction under pressure, on a powder (Muhammad et al., arXiv:2307.07533, 2023).", "The measured slope of the bulk modulus with pressure is 11.4, at room temperature, by X-ray diffraction under pressure, on a powder (Muhammad et al., arXiv:2307.07533, 2023).", "The measured heat capacity is 9.85 J/(K·mol of atoms), at 298.15 K (quoted by the CRC Handbook of Chemistry and Physics, 2000).", "The measured standard entropy is 7.4 J/(K·mol of atoms), at 298.15 K (quoted by the CRC Handbook of Chemistry and Physics, 2000).", "The measured linear thermal expansion is 42.3 × 10⁻⁶/K, along c, from 298 to 1,280 K, by x-ray diffraction, on a powder (Muhammad et al., arXiv:2307.07533, 2023). Expansion usually quickens as a crystal warms, so a value that takes in higher temperatures tends to lie above the one at 300 K.", "The measured linear thermal expansion is −2.75 × 10⁻⁶/K, in the basal plane, at 300 K (quoted by Adachi, Properties of Semiconductor Alloys, 2009).", "The measured thermal conductivity of the lattice is 4.8 W/(m K), along c, at room temperature, by time-domain thermoreflectance, on a single crystal (Jiang et al., arXiv:1805.00564, 2018).", "The measured thermal conductivity of the lattice is 420 W/(m K), in the basal plane, at room temperature, by time-domain thermoreflectance, on a single crystal (Jiang et al., arXiv:1805.00564, 2018).", "The measured highest Raman-active phonon that isn't an LO mode is about 1366 cm⁻¹, by Raman spectroscopy, on a single crystal (Giles et al., arXiv:1705.05971, 2017).", "The measured static permittivity is 3.4, along c, at room temperature, by radio-frequency capacitance, on thin flakes (Pierret et al., arXiv:2201.05826, 2022).", "The measured electronic permittivity is 2.86, along c, by optical measurements (quoted by Pierret et al., arXiv:2201.05826, 2022).", "The measured electronic permittivity is 4.95, in the basal plane, by optical measurements (quoted by Pierret et al., arXiv:2201.05826, 2022).", "The measured quadrupole coupling of its B atoms is 2.922 MHz, for ¹¹B, at room temperature, by nuclear quadrupole resonance, on a flake about 30 nm thick (Lovchinsky et al., Science, 2017).", "The measured binding energy of the core level of its B atoms is 188.27 eV, for the 1s line, counted from the valence band's top, by x-ray photoemission, on a film (Li et al., arXiv:1906.06891, 2019).", "The measured binding energy of the core level of its N atoms is 396.1 eV, for the 1s line, counted from the valence band's top, by x-ray photoemission (quoted by Zhu and Chan, arXiv:2007.03148, 2020).", "The measured elastic constants are C₁₁ = 811 GPa, C₁₂ = 169 GPa, C₃₃ = 27 GPa and C₄₄ = 7.7 GPa, at room temperature, by inelastic x-ray scattering, on a single crystal (quoted by Yousefpour and Bhattacharya, arXiv:2612.09144, 2026).", "A measured enthalpy of formation is usually for about 298 K, and from the elements in their standard states. It includes zero-point motion and the heat that the compound and its elements take up from 0 K, which a calculated formation energy leaves out.", "Measured: band gap 6.4 eV (hexagonal, approximate).", "Measured: cohesive energy 6.6 eV per atom (hexagonal).", "Measured: density 2.29 g/cm³ (hexagonal, specific gravity, displacement).", "Measured: density 2.2 g/cm³ (hexagonal).", "Measured: density 2.3 g/cm³ (hexagonal).", "Measured: formation enthalpy -252.3 kJ/mol, or -1.307 eV/atom (hexagonal, 300 K).", "Measured: formation enthalpy -251 kJ/mol (hexagonal (h-BN), 298 K).", "Measured: formation enthalpy -254.4 kJ/mol (hexagonal, 298 K).", "Measured: optical gap 5.9 eV (hexagonal (hBN), electron energy loss spectroscopy).", "Measured on BN (hexagonal layered, P63/mmc): smallest direct gap 6.36 eV (film, 300 K, photocurrent excitation spectroscopy).", "Measured on BN (hexagonal (layered), P63/mmc): smallest direct gap 6.42 eV (film, 300 K, photocurrent excitation spectroscopy).", "Measured: volume 9.04 Å³/atom (diffraction)."], "notes_on_the_results": {"notes": ["Through its 3 N, B shares corners with 6 B (B–N–B 120°).", "The strongest bonds, judged by their lengths, form layers, and the shortest contact between those is B–N at 3.26 Å.", "Another structure of this formula, one from the Materials Project in space group P-6m2, is level with the crystal, and has nearly the same volume.", "No moments survive from a start with parallel spins.", "The band gap is indirect, from a point near k = (0.3, 0.3, 0) to M. The least direct gap lies at M. Here k is in the reciprocal axes of the conventional cell."]}, "run_times": {"relaxation_and_ground_state": ["r²SCAN+rVV10 single point (4 atoms, 324 k-points, spin-polarised): 4 s on 4 vCPUs (Intel Xeon).", "r²SCAN+rVV10 relaxation, 3 runs (4 atoms): from 6 s (324 k-points, 2 steps) to 31 s (324 k-points, 10 steps) on 4 vCPUs (Intel Xeon), summing to 43 s.", "r²SCAN+rVV10 single point with band energies, 3 runs (4 atoms, 324 k-points): from 4 s (bands at 38 k-points) to 5 s (bands at 140 k-points) on 4 vCPUs (Intel Xeon), summing to 13 s.", "Together these used 4.0 vCPU-minutes."]}}